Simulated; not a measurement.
{"formula": "Hf3Ru2Zn", "space_group": "P4/mmm", "property": "electric field gradients and quadrupole couplings", "method": {"name": "r²SCAN", "program": "dft", "known_error": "In our tests on 74 crystals, 83 quadrupole couplings of various elements lay typically 10% from the measured ones, and within 25% four times in five, though small ones can be far off."}, "notes": ["The gradients are for atoms at rest. Vzz is the tensor's principal value of largest size. A coupling is the size of eQVzz/h, for the isotope's tabulated quadrupole moment Q (Stone, IAEA, INDC(NDS)-0833, 2021). A site's number counts its element's sites in the structure's order.", "Spin–orbit coupling is left out, which can move the gradients at and beside Hf. In our tests it moved some heavy elements' by next to nothing, and Bi's in Bi₂Se₃ by over half."], "caution": "Some of these results are doubtful; see the notes after them.", "values": {"sites": {"Hf1": {"Vzz_1e21_V_per_m2": -1.67, "asymmetry": 0.0, "isotope": "177Hf", "quadrupole_coupling_size_MHz": 136, "highest_NQR_line_MHz": 29.1}, "Hf2": {"Vzz_1e21_V_per_m2": -1.47, "asymmetry": 0.0, "isotope": "177Hf", "quadrupole_coupling_size_MHz": 120, "highest_NQR_line_MHz": 25.7}, "Ru": {"Vzz_1e21_V_per_m2": -0.85, "asymmetry": 0.0, "isotope": "101Ru", "quadrupole_coupling_size_MHz": 9.46, "highest_NQR_line_MHz": 2.84}, "Zn": {"Vzz_1e21_V_per_m2": 3.01, "asymmetry": 0.0, "Vzz_axis": "along c", "isotope": "67Zn", "quadrupole_coupling_size_MHz": 8.87, "highest_NQR_line_MHz": 2.66}}}, "structure": {"cell": {"a": 3.241, "c": 9.787}, "sites": [["Hf", "1a", 0, 0, 0], ["Hf", "2g", 0, 0, 0.3283], ["Ru", "2h", 0.5, 0.5, 0.1661], ["Zn", "1d", 0.5, 0.5, 0.5]], "relaxed_in": "r²SCAN", "starting_structure": "a calculated one, made by putting other elements into a structure from the Materials Project or the Crystallography Open Database and relaxing it with the learned potential PET-OMat"}, "ground_state": {"method": "r²SCAN", "program": "dft", "energy_above_hull_meV_per_atom": 13, "magnetic_order": "none"}, "notes_on_the_results": {"notes": ["At Hf1, Hf2 and Ru, a coarser mesh of k-points may change the gradient by up to a quarter, or by 0.04 × 10²¹ V/m² where it is small."]}, "run_times": {"this_property": ["r²SCAN single point with electric field gradients (6 atoms, 3,888 k-points): 17 s on 16 vCPUs (AMD EPYC).", "r²SCAN single point with electric field gradients (6 atoms, 1,800 k-points): 28 s on 4 vCPUs (AMD EPYC).", "Together these used 6.4 vCPU-minutes."]}}